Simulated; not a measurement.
{"formula": "Ba2TmCu4O8", "space_group": "Cmmm", "property": "relaxed structure and formation energy", "method": {"name": "r²SCAN", "program": "our DFT code", "known_error": "On compounds of trivalent lanthanides with 4f in the core in our tests, it missed measured volumes by 1.5% and five formation enthalpies by 0.1 eV per atom on average."}, "notes": ["A learned potential took the relaxation's first steps, and DFT finished it. No distortion of lower symmetry was looked for, except any that an order of spins or orbitals brings, so the crystal may be unstable against one.", "The hull is built from a list of measured and predicted phases of these elements, in the same method. Most of those were relaxed by a learned potential and then loosely by DFT, which in a few left the potential's cell as it was.", "The states at the Fermi level are averaged over about 0.1 eV.", "A label such as Cu1 counts that element's sites, in the structure's order.", "Our list of phases has no other structure of this formula, so none was compared.", "Tm is calculated as trivalent, with its 4f electrons held in the core, so their moment and levels are left out. Its PAW file is pslibrary's, regenerated with an added f projector that was set by agreement with VASP.", "Without a U, r²SCAN can turn an insulating oxide or halide with moments into a metal.", "r²SCAN can give a metal moments that are too large, or that the real one lacks, and can choose the wrong order."], "structure": {"cell": {"a": 3.842, "b": 27.056, "c": 3.832}, "sites": [["Ba", "4i", 0, 0.1346, 0], ["Tm", "2a", 0, 0, 0], ["Cu", "4j", 0, 0.2873, 0.5], ["Cu", "4j", 0, 0.4404, 0.5], ["O", "4i", 0, 0.4488, 0], ["O", "4j", 0, 0.0511, 0.5], ["O", "4j", 0, 0.2181, 0.5], ["O", "4j", 0, 0.3546, 0.5]], "relaxed_in": "r²SCAN", "before_relaxation": {"source": "a calculated one from the Materials Project", "space_group": "Cmmm", "cell": {"a": 3.851, "b": 27.123, "c": 3.834}, "sites": [["Ba", "4i", 0, 0.1352, 0], ["Tm", "2a", 0, 0, 0], ["Cu", "4j", 0, 0.2873, 0.5], ["Cu", "4j", 0, 0.4399, 0.5], ["O", "4i", 0, 0.4489, 0], ["O", "4j", 0, 0.0509, 0.5], ["O", "4j", 0, 0.2181, 0.5], ["O", "4j", 0, 0.3548, 0.5]]}}, "values": {"formation_energy_eV_per_atom": -1.913, "energy_above_hull_meV_per_atom": 0, "band_gap_eV": 0.0, "states_at_fermi_level_per_eV_per_atom": 0.15, "unenhanced_sommerfeld_coefficient_mJ_per_K2_per_mol_of_atoms": 0.35, "density_g_per_cm3": 6.88, "volume_Å3_per_atom": 13.28, "magnetic_order_without_4f_moments": "antiferromagnetic", "kind_of_order_is_decided_in_this_method": true, "net_moment_without_4f_moments_μB_per_formula_unit": 0.0, "dimensions_of_bonding": 3, "is_polar": false, "nearest_neighbours_Å": {"Cu–O": 1.82, "Tm–O": 2.36, "Ba–O": 2.73}, "neighbours": {"Ba": "10 O (4 at 2.73 and 6 at 2.96 Å)", "Tm": "8 O (4 at 2.36 and 4 at 2.37 Å) [TmO₈ cube]", "Cu1": "4 O (1 at 1.82, 1 at 1.87 and 2 at 1.93 Å) [CuO₄ square, angles 86 to 94°]", "Cu2": "5 O (4 at 1.93 and 1 at 2.32 Å) [CuO₅ square pyramid]", "O1 and O2": "2 Cu at 1.93 Å (166 to 167° apart), 2 Tm at 2.36 to 2.37 Å and 2 Ba at 2.96 Å", "O3": "3 Cu (1 at 1.87 and 2 at 1.93 Å) and 2 Ba at 2.96 Å", "O4": "2 Cu at 1.82 and 2.32 Å (180° apart) and 4 Ba at 2.73 Å"}, "shortest_distances_of_other_pairs_Å": {"Cu–Cu": 2.79, "Tm–Cu": 3.16, "Ba–Cu": 3.39, "Ba–Tm": 3.64, "Ba–Ba": 3.83, "Tm–Tm": 3.83}, "lowest_mixture_of_other_formulas": [{"formula": "Ba2Cu3O6", "space_group": "P2/m", "share_of_atoms": 0.293, "formation_energy_eV_per_atom": -1.609, "structure_is_from": "Alexandria"}, {"formula": "CuO", "space_group": "C2/c", "share_of_atoms": 0.24, "formation_energy_eV_per_atom": -0.771, "structure_is_from": "the Materials Project"}, {"formula": "BaTm2CuO5", "space_group": "Pnma", "share_of_atoms": 0.24, "formation_energy_eV_per_atom": -3.063, "structure_is_from": "the Materials Project"}, {"formula": "Ba4TmCu3O9", "space_group": "Pm-3n", "share_of_atoms": 0.227, "formation_energy_eV_per_atom": -2.3, "structure_is_by_analogy": true}], "energy_above_that_mixture_meV_per_atom": 0}, "notes_on_the_results": {"notes": ["The formation energy is relative to bcc Ba, hcp Tm (with weak ferromagnetic 5d moments in r²SCAN; another order or stacking of that metal may lie slightly lower), fcc Cu and O₂ molecules.", "The relaxed crystal is itself among the listed phases, one from the Materials Project, and the Materials Project or the COD lists a sample in its space group.", "Formation energies here have false steps from one lanthanide to the next. In our tests against measurement, and relative to La₂O₃, the sesquioxides in plain r²SCAN are bound too weakly by 0.4 eV for each Pr, 0.25 for Nd and 0.1 for Sm, and too strongly for Tb to Tm. The energy above the hull mostly cancels these steps. These calculations overstate the lanthanides' contraction. In our r²SCAN tests against measured cells, insulators' volumes were typically 2% too large with Pr or Nd and 1 to 2% too small with Dy to Tm, against 0.5% too large with Y, La or Lu."]}, "run_times": {"relaxation_and_ground_state": ["Our DFT code, r²SCAN single point, 8 runs (15 atoms): from 14 s (140 k-points, light settings) to 3.3 min (140 k-points, spin-polarised, light settings) on 4 vCPUs, summing to 13 min.", "Our DFT code, r²SCAN single point, 13 runs (spin-polarised): from 24 s (15 atoms, 196 k-points, light settings) to 6.1 min (15 atoms, 448 k-points) on 16 vCPUs, summing to 21 min.", "Our DFT code, r²SCAN relaxation, 3 runs (spin-polarised): from 2.8 min (15 atoms, 196 k-points, 9 steps) to 4.1 min (30 atoms, 242 k-points, 6 steps) on 16 vCPUs, summing to 9.8 min.", "Our DFT code, r²SCAN single point with band energies (30 atoms, 242 k-points, bands at 164 k-points, spin-polarised): 2.4 min on 16 vCPUs (AMD EPYC).", "Together these used 9.8 vCPU-hours."]}}